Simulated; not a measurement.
{"property": "formation energy and charge levels of a defect in a 2D semiconductor or insulator", "host": "monolayer MoS₂ (2H)", "formula": "MoS2", "defect": "Te on a site of S beside Te on a site of S in the same plane of atoms", "symbol": "Te_S–Te_S", "series": ["Atoms on a site of S, beside another of the same in the same plane of atoms, in monolayer MoS₂, with what is put in changing", "Monolayers with Te on the site of an anion beside Te on the site of an anion in the same plane of atoms, with the host changing"], "method": "Plane-wave PAW DFT in our DFT code, on a free-standing monolayer that repeats only in its plane, with no symmetry and no vibrations. r²SCAN+rVV10 made 62 rough relaxations in a cell of 48 sites at one k-point, from different sites, remade bonds, random moves and net spins, and from the lowest neutral shapes among 120 relaxations in a learned potential. The search had no starts from the learned potential PET-MAD. In 3,051 other cases its starts gave a neutral form over 0.1 eV (4% of a typical gap) below the other first starts' in 1.0%, and such a form of another defect in 2.4%. That test covered only neutral states. r²SCAN+rVV10 relaxed the lowest few at each charge in the main cell of 108 sites at Γ, and HSE06, which has no dispersion here, relaxed the lowest few of those, and each charge's shape at the next. r²SCAN+rVV10 also tried HSE06's lowest. rev-vdW-DF2 relaxed only r²SCAN+rVV10's lowest, or failing that HSE06's. Each of these three functionals has its own lattice, which is held. Forces were brought under 0.025 eV/Å. The charges from −2 to +2 were tried. The screened hybrid is a single point on HSE06's structure. It is r²SCAN with a share of exact exchange that follows the sheet's calculated screening, from 6% at short range to 100% at long range. Spin–orbit coupling is only in the values that name it, which are single points with any moment along the normal. Each listed charge's lowest state in the main cell was tested by our DFT code's search for lower electronic states. A charged cell is corrected to a lone defect by our own form of the dielectric-slab correction (after Komsa and others, Phys. Rev. X 4, 031044), with r²SCAN+rVV10's static polarisabilities and the far atoms' potentials.", "lab_check_and_known_error": "This kind missed its lab check for levels, sites and ionisation energies, and passed it for the type of doping. The levels were measured by tunnelling in Mo and W dichalcogenides on substrates, while these sheets are free, and are themselves uncertain by 0.1 to 0.35 eV. With spin–orbit shifts added, HSE06's one-electron levels missed 21 measured depths by 0.30 eV on average (14% of the gap, against a mark of 10%), mostly by being shallower, and ordered 87% of clearly different pairs rightly. Its charge transition levels missed 12 by 0.29 eV (15%), the screened hybrid's by 0.27 (14%), and both ordered only 55% rightly. HSE06 had the measured type of doping in 24 of 26 cases, and the site, shape or spin in 10 of 14, some of them measured on thicker crystals, and two hosts' ionisation energies missed by 3% on average. Before doubtful measurements were set aside those were 25 of 29, 10 of 15 and, for three hosts, 6%. No formation energy was checked against a measurement. In r²SCAN+rVV10, and mostly in Mo and W dichalcogenides, a cell about twice as large moved formation energies and levels by 0.02 eV on average (under 1% of the mean energy or gap), though a shallow carrier's can move by 0.2. In that functional VASP repeated 49 formation energies to 0.02 eV on average (0.7% of their mean size), and 99 levels to under 0.01 eV (0.3% of the gap). In 59 cases from across this kind, a search with three times the starts found an HSE06 state that was over 0.1 eV lower (4% of a typical gap) at 10 of 195 charges, by up to 0.85 eV, though at none in a Mo or W dichalcogenide.", "definitions": "A defect counts as named while its guests stay near their sites and no other atom leaves its own by most of a bond. Other defects of the same atoms, such as swaps, weren't searched in full. Charge transition levels are thermodynamic, between the lowest shapes and spins found at each charge, and include the weakly screened energy of charging a sheet in vacuum. Of the band gaps, only the screened hybrid's and G₀W₀'s have that energy too, so a level just beyond another method's edge (a negative depth) can be inside a free sheet's gap. The screened hybrid's depths can be a few tenths of an eV too large, as its gap is mostly wider than G₀W₀'s and lacks spin–orbit coupling. A substrate or a dielectric would narrow the gap, and make donors and acceptors shallower. A carrier spreads over the cell if its mean weight on the outer half of the atoms is over 60% of that on all. A charge that is only such a carrier isn't counted, and a method that doesn't hold a charge has no value for its levels. A defect that is positive at mid-gap acts as a donor, and one that is negative as an acceptor, while a neutral one may still be a deep trap. There two charges are given where a level lies within 0.1 eV, and a neutral defect's spread carrier counts as given up. The screening length is 2π times the in-plane polarisability. One-electron levels are Kohn–Sham eigenvalues above that method's valence band, aligned by the far atoms with no charge correction. They're among the ten bands on either side of the last filled one, less those that spread over the cell. Without spin or spin–orbit coupling each holds two electrons. HSE06's solid reservoirs have r²SCAN+rVV10's cells, which are scaled to its own minimum unless they hold layers, chains or molecules. In a limit that is rich in one of the host's elements, the monolayer sets the other's, and no further compound is considered. A method in which the monolayer is unstable against its elements has no such limits. Heights count from the bent sheet, and nearest atoms are in Å from the defect's middle, with z along the normal. Moments are Hirshfeld's. A small v is a vacancy.", "notes": ["At the charge +2, r²SCAN+rVV10 didn't hold a further hole at the defect.", "At the charge +1, HSE06 didn't hold a further hole at the defect.", "At the charge -1, r²SCAN+rVV10 didn't hold a further electron at the defect.", "At the charge -2, r²SCAN+rVV10 didn't hold a further electron at the defect."], "host_values": {"lattice_constants_Å": {"HSE06": [3.15], "r²SCAN+rVV10": [3.172], "rev-vdW-DF2": [3.17]}, "bonds_in_HSE06_Å": {"Mo–S": [2.39]}, "band_gap_eV": {"HSE06": 2.22, "screened hybrid": 2.75, "r²SCAN+rVV10": 1.77, "rev-vdW-DF2": 1.73, "r²SCAN+rVV10 with spin–orbit coupling": 1.73, "G₀W₀ from r²SCAN, on HSE06's structure": 2.49}, "valence_band_from_the_vacuum_eV": {"HSE06": -6.38, "screened hybrid": -6.66, "r²SCAN+rVV10": -6.16, "rev-vdW-DF2": -6.16, "r²SCAN+rVV10 with spin–orbit coupling": -6.12}, "static_screening_length_in_r²SCAN+rVV10_Å": 42.2, "formation_energy_eV_per_formula_unit": {"HSE06": -2.92, "r²SCAN+rVV10": -2.78, "rev-vdW-DF2": -2.68}}, "formation_energy_when_neutral_eV": {"from solid Te (P3_121) and α-S": {"HSE06": 2.12, "r²SCAN+rVV10": 2.3, "rev-vdW-DF2": 2.29}, "on the two limits": "They are lower bounds, since a guest's own compounds with the host's elements may form first, which can raise them by several eV.", "Mo-rich, with Te from solid Te (P3_121)": {"HSE06": -0.8, "r²SCAN+rVV10": -0.48, "rev-vdW-DF2": -0.39}, "S-rich, with Te from solid Te (P3_121)": {"HSE06": 2.12, "r²SCAN+rVV10": 2.3, "rev-vdW-DF2": 2.29}}, "energy_to_part_it_into_its_two_neutral_defects_eV": {"HSE06": -0.04, "r²SCAN+rVV10": -0.04, "rev-vdW-DF2": -0.04}, "charge_with_the_Fermi_level_at_mid_gap": {"HSE06": "0", "screened hybrid": "0", "r²SCAN+rVV10": "0", "rev-vdW-DF2": "0"}, "charges_stable_within_the_gap": {"HSE06": [0], "screened hybrid": [0]}, "charge_transition_levels": [], "agreement_of_the_methods": "HSE06, r²SCAN+rVV10 and rev-vdW-DF2 agree on the sign of the formation energy from the elements, and span 0.18 eV, or 8% of the largest. HSE06, screened hybrid, r²SCAN+rVV10 and rev-vdW-DF2 agree on its charge at mid-gap.", "states": [{"charge": 0, "method": "HSE06", "net_spin_μB": 0, "structure": "One Te lies 0.44 Å outwards and 0.07 Å sideways from a site of S, with 3 Mo at 2.68 and 2.70 (×2) Å and 1 Te at 3.30 Å. One Te lies 0.44 Å outwards and 0.08 Å sideways from a site of S, with 3 Mo at 2.68 and 2.70 (×2) Å and 1 Te at 3.30 Å. The two sites are 3.15 Å apart, in one plane of atoms. The Te and the other Te are 3.31 Å apart.", "Bader_charges_e": ["Te -0.14", "Te -0.14"], "one_electron_levels_in_the_gap_eV": {"HSE06": [], "r²SCAN+rVV10 with spin–orbit coupling": []}, "nearest_atoms": ["Te 0.83 -1.43 2.09", "Te -0.83 1.43 2.09", "Mo -0.83 -0.48 0.18", "Mo 2.40 -0.44 0.14", "Mo 0.82 2.30 0.14", "Mo 0.79 -3.24 0.11", "Mo -2.41 2.30 0.11", "S 0.78 -1.36 -1.34", "S -0.79 1.35 -1.34", "S -2.40 4.16 1.60", "S 2.40 -4.16 1.61", "S 0.81 4.17 1.62", "S 4.01 -1.38 1.62", "S -0.82 -4.16 1.61", "S -4.01 1.37 1.61", "S 2.43 1.41 1.65", "S -2.45 -1.41 1.65"]}], "run_times": ["r²SCAN+rVV10 single point in our DFT code (48 atoms): 16 s on 4 vCPUs (AMD EPYC).", "r²SCAN+rVV10 rough relaxations of the search, up to eight in turn, in our DFT code, 14 runs (48 atoms): 20 to 1,109 s each on 4 vCPUs (AMD EPYC 9755).", "relaxations with a learned potential, and not DFT (48 atoms): 6 s on one shared H100.", "r²SCAN+rVV10 single point in our DFT code, 3 runs (108 atoms): 25 to 57 s each on 16 vCPUs (AMD EPYC, AMD EPYC 9755).", "r²SCAN+rVV10 relaxation in our DFT code, 7 runs (108 atoms): 66 to 226 s each on 16 vCPUs (AMD EPYC 9755, Intel Xeon Platinum 8488C).", "HSE06 single point in our DFT code (108 atoms): 13 s on one H200.", "HSE06 relaxation in our DFT code, 2 runs (108 atoms): 17 to 18 s each on one H100.", "HSE06 search for a lower electronic state in our DFT code (108 atoms): 38 s on one H100.", "r²SCAN+rVV10 search for a lower electronic state in our DFT code (108 atoms): 514 s on 16 vCPUs (AMD EPYC 9755).", "screened hybrid single point in our DFT code (108 atoms): 22 s on one H200.", "screened hybrid single point with a search for a lower electronic state in our DFT code (108 atoms): 30 s on one H100.", "rev-vdW-DF2 single point in our DFT code (108 atoms): 21 s on 16 vCPUs (AMD EPYC).", "rev-vdW-DF2 relaxation with a search for a lower electronic state in our DFT code (108 atoms): 59 s on 16 vCPUs (Intel Xeon 6975P-C).", "r²SCAN+rVV10 spin–orbit single point in our DFT code (108 atoms): 10 s on one H200.", "r²SCAN+rVV10 spin–orbit single point with a search for a lower electronic state in our DFT code (108 atoms): 23 s on one H100."]}